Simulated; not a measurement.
{"formula": "Cu2MgO3", "space_group": "Pmmn", "property": "barrier to an ion's migration", "of": {"ion": "O", "charge": -2, "mechanism": "vacancy", "path": "the easiest"}, "method": {"name": "r²SCAN in a supercell, on paths from nudged elastic bands in the learned potential PET-OMat", "program": "The DFT code, with UPET 0.3.1 and ASE 3.30 for the paths", "known_error": "For doubly charged ions in magnets we have compared only two barriers with measurements, and r²SCAN+U was within the measured range for Co in CoO, and 0.4 eV above it for Ni in NiO, where half of that came from a saddle that ended in a higher electronic state."}, "notes": ["The search ran in the learned potential PET-OMat, in a supercell of 72 atoms that repeats every 8.0 Å, with the crystal's lattice held. The vacancy is made by removing O²⁻, against a uniform background charge.", "The remaining notes are on the crystal's structure and ground state.", "r²SCAN can choose the wrong magnetic order, or give one to a crystal that really has none."], "caution": "The crystal's structure or ground state is in some doubt; see the notes after the results.", "values": {"barrier_eV": null}, "structure": {"origin_choice": 2, "cell": {"a": 4.001, "b": 9.383, "c": 3.184}, "sites": [["Cu", "4e", 0.25, 0.5868, 0.1646], ["Mg", "2a", 0.25, 0.25, 0.3815], ["O", "2b", 0.25, 0.75, 0.5233], ["O", "4e", 0.25, 0.097, 0.8897]], "relaxed_in": "r²SCAN", "starting_structure": "a measured one from the Crystallography Open Database"}, "ground_state": {"method": "r²SCAN", "program": "dft", "energy_above_hull_meV_per_atom": 35, "magnetic_order": "antiferromagnetic"}, "notes_on_the_results": {"notes": ["No barrier is given, since with the charge of O as a simple ion, the vacancy's supercell has no gap left, so either that isn't its charge or the supercell is too small.", "As the potential relaxes it in this supercell, without DFT, the vacancy is lowest at O2. It is 0.36 eV higher at O1.", "Energies are counted from the vacancy's lowest form, and the potential's values, in the same supercell, are in brackets. Those values and all of the potential's other figures below come from structures that the potential relaxed and DFT didn't. The vacancy's hop calculated in r²SCAN is one from O2 to O2, of 2.79 Å, with its saddle at 2.49 eV (1.72).", "DFT's steps broke off before they had settled the saddle at 2.49 eV, so that energy is only the last step's, and is no result. The potential's own energies, on structures that it relaxed and DFT didn't, give 1.70 eV in this supercell. DFT has no energy for the saddle that limits the path, so none of its figures counts as a value.", "In the supercell the potential has 1.72 eV for the saddle that limits its own easiest path, and on the same structures, with no atom moved, a second potential, MACE-MPA-0, has 1.69 eV.", "The remaining notes are on the crystal's structure and ground state.", "Without a U, the gap in r²SCAN of a compound with moments on an open d shell can be several times too narrow."]}, "run_times": {"this_property": ["The learned potential PET-OMat, relaxations and nudged elastic bands for a vacancy's hops, then single points of the smaller cell in MACE-MPA-0 (71 atoms, at least 9 paths, minima and saddles relaxed again with 287 atoms): 12 min on 16 vCPUs (AMD EPYC).", "The learned potential PET-OMat, finite-difference Hessian to precondition DFT's steps, 2 runs (71 atoms): 46 to 52 s each on 4 vCPUs.", "r²SCAN single point, 12 runs (71 atoms, 1 k-point, spin-polarised, charged cell): 47 to 91 s each on 4 vCPUs, summing to 13 min.", "r²SCAN single point, 2 runs (71 atoms, 1 k-point, spin-polarised, charged cell): 47 to 61 s each on 4 vCPUs (AMD EPYC).", "Together these used 4.2 vCPU-hours."]}}